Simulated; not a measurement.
{"material": "amorphous Ti₅₃Al₄₇ oxide", "nominal_atomic_percent": {"Al": 17.0, "O": 63.83, "Ti": 19.17}, "how_its_cells_were_made": "The learned potential PET-MAD-S 1.6 cooled 6 melts of about 100 atoms (starting temperature 3100 to 3300 K) at 68 to 73 K/ps, with its pressure corrected to DFT's, to 45% of their starting temperature, and then to 300 K in a few ps. VASP, in r²SCAN+rVV10 without spin, then relaxed each glass's atoms and volume at 0 K. Springs kept the hot anions from pairing. So fast a quench leaves more disorder than a real glass has, and the composition may really crystallise or unmix.", "cell": "Number 5 of 6. One cell's values scatter about the glass's.", "atoms_in_the_cell": {"Al": 16, "O": 62, "Ti": 19}, "structure": {"method": "A learned potential's quench, last relaxed in r²SCAN+rVV10 by our DFT code.", "cubic_cell_side_angstrom": 10.229, "positions_angstrom": {"Al": [[7.77, 3.7, 7.98], [9.15, 1.8, 10.04], [4.47, 4.2, 0.53], [10.02, 9.49, 9.16], [6.88, 6.35, 6.51], [5.37, 0.04, 3.56], [5.07, 4.47, 6.29], [8.71, 2.56, 2.85], [1.93, 3.98, 5.53], [9.45, 2.65, 5.53], [10.03, 10.11, 4.22], [8.13, 7.49, 9.29], [7.32, 9.3, 5.64], [9.7, 7.76, 6.37], [6.51, 1.62, 1.2], [7.17, 0.97, 8.5]], "O": [[4.71, 8.9, 8.71], [7.57, 8.19, 2.5], [8.37, 1.54, 1.37], [3.29, 0.98, 9.3], [9.4, 7.98, 8.08], [6.58, 4.69, 7.23], [3.41, 0.84, 6.75], [0.87, 5.1, 4.32], [6.78, 7.02, 8.23], [9.21, 4.66, 8.06], [6.0, 4.91, 1.2], [7.58, 5.59, 3.12], [3.92, 5.96, 10.17], [1.96, 6.05, 2.07], [5.21, 6.89, 2.79], [8.33, 6.54, 0.57], [8.12, 2.44, 6.67], [7.62, 2.63, 9.33], [8.94, 0.64, 8.72], [9.93, 6.99, 3.17], [5.74, 0.09, 1.92], [0.63, 0.51, 0.17], [4.87, 2.47, 1.21], [4.45, 6.16, 7.17], [0.89, 8.17, 0.48], [5.81, 5.56, 5.06], [2.13, 2.97, 8.57], [3.34, 8.96, 0.81], [1.35, 0.21, 4.93], [4.45, 9.02, 4.29], [9.99, 3.66, 2.22], [2.39, 1.12, 1.76], [9.32, 1.48, 4.2], [10.1, 9.61, 2.54], [1.7, 5.27, 6.97], [4.59, 3.64, 9.08], [3.18, 6.46, 4.83], [4.1, 1.21, 3.97], [8.7, 3.82, 4.44], [2.19, 3.16, 3.81], [3.15, 8.68, 6.39], [4.41, 4.11, 3.08], [6.91, 2.74, 2.77], [1.12, 5.54, 9.63], [8.62, 6.39, 5.83], [6.23, 0.56, 9.91], [6.4, 7.84, 5.61], [1.02, 7.46, 5.66], [2.73, 7.48, 8.57], [2.61, 3.56, 1.12], [8.66, 8.92, 0.03], [5.9, 7.74, 0.28], [0.21, 2.95, 9.82], [5.71, 1.99, 7.53], [3.55, 3.59, 6.35], [6.99, 10.22, 7.04], [1.23, 9.66, 8.12], [6.73, 0.36, 4.58], [2.09, 8.58, 3.14], [0.66, 3.08, 6.35], [5.85, 3.15, 5.12], [9.06, 9.11, 5.37]], "Ti": [[0.68, 4.24, 8.34], [5.09, 9.4, 0.33], [2.96, 9.65, 8.06], [4.83, 7.03, 8.85], [4.9, 7.2, 4.44], [6.12, 4.26, 3.47], [3.6, 2.39, 2.62], [9.11, 5.61, 4.18], [1.58, 6.99, 3.78], [3.05, 10.16, 5.21], [2.61, 6.85, 6.75], [1.85, 1.98, 10.2], [1.38, 4.27, 2.52], [9.1, 8.19, 1.72], [3.82, 2.45, 8.02], [6.53, 1.72, 5.97], [1.7, 9.58, 1.56], [2.12, 6.73, 0.17], [6.74, 6.51, 1.61]]}}, "density": {"method": "The volume that VASP's r²SCAN+rVV10 gave after the learned potential's quench.", "known_error": "It was 4% from the measured density (root mean square) in 45 oxide glasses and dense films.", "g_per_cm3": 3.62}, "thermal_conductivity": {"method": "Calculated by the harmonic theory of Allen and Feldman, in r²SCAN+rVV10 without spin, by our plane-wave PAW DFT code. That relaxed the cell's atoms again at its volume, to 0.003 eV/Å, and found its force constants by perturbation theory, at 500 eV and Γ. They were interpolated to 4×4×4 wavevectors, with the long-ranged forces of the Born charges. A mode's diffusivity sums its couplings to the others by the heat flux, and we gave that sum's delta function a Gaussian's standard deviation of 1.4 meV, which is four spacings of the lower half of the modes. The modes have Bose–Einstein statistics, and the structure is frozen at every temperature. Anharmonicity, the long free paths of sound waves, any electrons' heat and a film's interfaces are left out.", "known_error": "It usually reads low, and it failed its check on films. For about 55 bulk oxide glasses at room temperature, it gave a median 0.8 of the measured value, and 0.65 to 1.1 for eight in ten. About a quarter of those were measured as diffusivities, which we multiplied by our own heat capacities. For 19 oxide and nitride films the median was 0.8 too, but that range was 0.5 to 1.6, and it predicted the changes between one laboratory's films no better than assuming none. In–Zn and In–Ga–Zn oxides read 0.45 to 0.75, and no oxide of Hf or Zr could be checked. Other temperatures are nearly unchecked, and the cold values can be much lower still, as Si₃N₄'s was at 100 K.", "at_300_k_w_per_m_k": 1.3, "along_x_y_and_z_at_300_k_w_per_m_k": [1.36, 1.27, 1.27], "by_temperature_w_per_m_k": {"100 K": 0.543, "150 K": 0.827, "200 K": 1.04, "250 K": 1.19, "300 K": 1.3, "400 K": 1.44, "500 K": 1.52, "600 K": 1.57}}, "dielectric_response": {"method": "Perturbation theory in r²SCAN+rVV10 by our DFT code, on a shifted 2×2×2 mesh, with the ions' part from the harmonic modes at Γ. One soft mode can dominate that part in a cell.", "known_error": "These weren't themselves checked against measurements. In 356 oxide cells both constants were a median 2% above those of a method in VASP, whose static constant erred by about 25% against measured oxides. That one was 1.6 to 1.8 times too high for five of nine films with much La or Zr, and only 0.4 to 0.6 of the four highest measured constants, those of Nb₂O₅, SrTa₂O₆, LaLuO₃ and a bismuth borate.", "electronic_dielectric_constant": 4.3, "static_dielectric_constant": 24.8, "mean_born_charges_e": {"Al": 3.14, "O": -2.27, "Ti": 4.78}}, "run_times": ["r²SCAN+rVV10 relaxation, perturbation theory with a field and Allen–Feldman sums in our DFT code (97 atoms): 408 s on 16 vCPUs (AMD EPYC)."]}